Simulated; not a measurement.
{"formula": "PbCl2", "space_group": "Pnma", "property": "the band gap in LAK, TASK, mTASK or HLE17, semilocal stand-ins for a hybrid", "method": {"name": "a meta-GGA made for gaps, starting from the crystal as relaxed in r²SCAN+rVV10", "program": "VASP 6.6.1", "settings": {"functional": "TASK"}, "run_in": "TASK", "in_general": "Each meta-GGA is self-consistent on the ground state's structure and magnetic order, without spin–orbit coupling. In our tests against measured gaps, mean errors for s–p semiconductors and wide-gap insulators were: TASK +0.1 and −0.5 eV, mTASK +0.4 and +0.5, LAK −0.2 and −2.4, HLE17 −0.3 and −1.7, and r²SCAN −0.6 and −2.5. All were low for oxides with empty d shells, and TASK averaged −0.7 in oxides and fluorides. VASP gives the levels, and our own scripts find the band edges. Any check in GPAW calls Libxc through a wrapper of our own for LAK and HLE17, and makes some of its PAW files afresh.", "caveats": ["With Tl, Pb or Bi, TASK's gaps lay 0.9 eV over the measured ones on average in our 15 tests, partly for want of spin–orbit coupling."]}, "notes": ["With Tl, Pb or Bi, TASK's gaps lay 0.9 eV over the measured ones on average in our 15 tests, partly for want of spin–orbit coupling."], "structure": {"cell": {"a": 7.565, "b": 4.52, "c": 9.05}, "sites": [["Pb", "4c", 0.2382, 0.25, 0.0966], ["Cl", "4c", 0.0208, 0.25, 0.8382], ["Cl", "4c", 0.1422, 0.25, 0.4247]], "relaxed_in": "r²SCAN+rVV10", "starting_structure": "a measured one from the Crystallography Open Database"}, "values": {"band_gap_in_TASK_in_eV": 5.43, "excess_of_the_least_direct_gap_over_the_band_gap_in_TASK_in_eV": 0.12}, "notes_on_the_results": {"notes": ["Band gap in TASK, by VASP, on the structure that r²SCAN+rVV10 gave: 5.43 eV, indirect, from a point near k = (0, 0.5, 0.17) to a point near k = (0.36, 0.26, 0.01). The least direct gap is 5.55 eV, at a point near k = (0.33, 0.29, 0). Here k is in the reciprocal axes of the conventional cell.", "Band gap in r²SCAN+rVV10 itself, by our DFT code in the ground state: 4.25 eV, indirect, from the zone-boundary point k = (0, 0.5, 0) to a point near k = (0.36, 0.26, 0.02)."]}, "run_times": {"this_calculation": ["VASP, TASK ground state and band-edge search (12 atoms, 45 k-points): 7.4 min on 16 vCPUs (Intel Xeon)."]}}